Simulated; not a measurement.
{"formula": "In3SbS2", "space_group": "Pmn2_1", "property": "relaxed structure and formation energy", "method": {"name": "r²SCAN+rVV10", "program": "dft", "known_error": "On compounds with a large volume per atom in our tests, it missed measured formation enthalpies by 0.06 eV per atom and volumes by 1.7% on average. Its competing phases and elements may have used one too. Put on one zero, their energies agreed within 0.13 meV per atom in nine of ten, but about one magnetic run in fifty ended in another state."}, "notes": ["A learned potential took the relaxation's first steps, and DFT finished it. No distortion of lower symmetry was looked for, except any that an order of spins or orbitals brings, so the crystal may be unstable against one.", "The values with spin–orbit coupling rest on a further run, with no atom moved. All the others leave it out.", "The hull is built from a list of measured and predicted phases of these elements, in the same method. Most of those were relaxed by a learned potential and then loosely by DFT, which in a few left the potential's cell as it was.", "The states at the Fermi level are averaged over about 0.1 eV.", "A label such as In1 counts that element's sites, in the structure's order.", "The formation energy is relative to fcc In, rhombohedral Sb and orthorhombic S₈.", "Our list of phases has no other structure of this formula, so none was compared."], "structure": {"cell": {"a": 4.13, "b": 17.005, "c": 4.192}, "sites": [["In", "2a", 0, 0.0777, 0], ["In", "2a", 0, 0.4223, 0.0525], ["In", "2a", 0, 0.7422, 0.0868], ["Sb", "2a", 0, 0.2458, 0.091], ["S", "2a", 0, 0.5788, 0.0844], ["S", "2a", 0, 0.9282, 0.0879]], "relaxed_in": "r²SCAN+rVV10", "before_relaxation": {"source": "a calculated one from the Alexandria database", "space_group": "Pmn2_1", "cell": {"a": 4.163, "b": 17.288, "c": 4.304}, "sites": [["In", "2a", 0, 0.077, 0], ["In", "2a", 0, 0.4222, 0.0593], ["In", "2a", 0, 0.739, 0.1069], ["Sb", "2a", 0, 0.2434, 0.1118], ["S", "2a", 0, 0.5801, 0.1031], ["S", "2a", 0, 0.9302, 0.1076]]}}, "values": {"formation_energy_eV_per_atom": -0.437, "energy_above_hull_meV_per_atom": 101, "cohesive_energy_eV_per_atom": 3.25, "band_gap_eV": 0.0, "states_at_fermi_level_per_eV_per_atom": 0.31, "unenhanced_sommerfeld_coefficient_mJ_per_K2_per_mol_of_atoms": 0.73, "density_g_per_cm3": 5.98, "volume_Å3_per_atom": 24.54, "magnetic_order": "none", "formation_energy_with_spin_orbit_eV_per_atom": -0.435, "band_gap_with_spin_orbit_eV": 0.0, "states_at_fermi_level_with_spin_orbit_per_eV_per_atom": 0.31, "dimensions_of_bonding": 3, "is_polar": true, "nearest_neighbours_Å": {"In–S": 2.57, "In–Sb": 2.89}, "neighbours": {"In1": "5 S (1 at 2.57, 2 at 2.69 and 2 at 3.22 Å) and 1 Sb at 2.89 Å", "In2": "5 S (1 at 2.67, 2 at 2.85 and 2 at 3.04 Å) and 1 Sb at 3.00 Å", "In3": "2 S at 2.78 and 3.16 Å and 4 Sb (2 at 2.94 and 2 at 2.96 Å)", "Sb": "6 In at 2.89 to 3.00 Å [octahedron, angles 84 to 99°]", "S1": "6 In at 2.67 to 3.04 Å [SIn₆ octahedron, uneven bonds, angles 86 to 93°]", "S2": "6 In (3 at 2.57 to 2.69 and 3 at 3.16 to 3.22 Å) [SIn₆ octahedron, uneven bonds, angles 80 to 100°]"}, "shortest_distances_of_other_pairs_Å": {"In–In": 3.95}, "lowest_mixture_of_other_formulas": [{"formula": "InS", "space_group": "Pnnm", "share_of_atoms": 0.667, "formation_energy_eV_per_atom": -0.706, "structure_is_from": "the Materials Project"}, {"formula": "InSb", "space_group": "F-43m", "share_of_atoms": 0.333, "formation_energy_eV_per_atom": -0.201, "structure_is_from": "the Materials Project"}], "energy_above_that_mixture_meV_per_atom": 101}, "notes_on_the_results": {"notes": ["Through their 5 S, In1 and In2 each share edges with 8 In, and corners with 9 In (In–S–In 88 to 177°). Through its 2 S, In3 shares corners with 10 In (In–S–In 88 to 177°). That count leaves out Sb.", "No moments survive from a start with parallel spins."]}, "run_times": {"relaxation_and_ground_state": ["The learned potential PET-MAD, first guess at the structure, which DFT may not use (12 atoms): 12 s on 4 vCPUs (AMD EPYC).", "r²SCAN+rVV10 single point, 2 runs (12 atoms): 19 s (140 k-points, light settings) and 27 s (32 k-points, spin-polarised) on 4 vCPUs (AMD EPYC).", "r²SCAN+rVV10 single point (12 atoms, 140 k-points, spin-polarised, light settings): 10 s on 16 vCPUs (AMD EPYC).", "r²SCAN+rVV10 relaxation, 2 runs (12 atoms): 35 s (140 k-points, 12 steps) and 40 s (288 k-points, 8 steps) on 16 vCPUs (AMD EPYC).", "r²SCAN+rVV10 single point with band energies (12 atoms, 160 k-points, bands at 164 k-points): 21 s on 16 vCPUs (AMD EPYC).", "r²SCAN+rVV10 single point with density of states (12 atoms, 96 k-points, 768-point k-mesh for the density of states): 13 s on 16 vCPUs (AMD EPYC).", "r²SCAN+rVV10+SOC single point with density of states (12 atoms, 96 k-points, 768-point k-mesh for the density of states): 80 s on 16 vCPUs (AMD EPYC).", "Together these used 57 vCPU-minutes."]}}